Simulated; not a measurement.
{"formula": "CsCrCl3", "space_group": "C2/c", "property": "effective masses", "method": {"name": "r²SCAN+U+rVV10 without spin–orbit coupling or phonons, as the bare bands' conductivity masses, averaged over each edge's carriers at 300 K", "program": "The DFT code and BoltzTraP2 26.3.1"}, "notes": ["A carrier's mass is the harmonic mean over directions.", "The distance to the next band is the least at one k-point, among the states within 0.1 eV of the edge.", "The moments are held in their order, which a real crystal may have lost at 300 K. Another order, even of nearly the same energy, can halve or double a heavy mass.", "Values are capped at 50 mₑ. A heavier mass is only rough, and the interpolation's noise can make it far too light.", "These masses can depend strongly on the U, and with the same U two codes differed by a quarter in one of our tests. Real carriers in such a crystal may hop as small polarons, which are left out.", "The remaining notes are on the crystal's structure and ground state.", "In our tests on five chlorides and bromides, the gap in r²SCAN with a U was up to 1.5 eV too narrow.", "r²SCAN+U+rVV10 can choose the wrong magnetic order, or give one to a crystal that really has none.", "With a U, an order of the d orbitals can distort a crystal far more than it really does."], "caution": "Some of these results are doubtful; see the notes after them.", "values": {"electron_mass_mₑ": 9.6, "electron_masses_by_direction_mₑ": {"along b": 6.8, "at 15° from [101]": 7.5, "at 5° from [10−1]": 32}, "electron_density_of_states_mass_mₑ": 10, "effective_density_of_conduction_states_at_300_K_per_cm3": 7.9e+20, "distance_to_the_next_conduction_band_of_its_spin_eV": 0.0, "hole_mass_mₑ": 28, "hole_masses_by_direction_mₑ": {"at 4° from a": 13, "along b": "over 50", "at 4° from the normal to the ab plane": "over 50"}, "hole_density_of_states_mass_mₑ": 19, "effective_density_of_valence_states_at_300_K_per_cm3": 2e+21, "distance_to_the_next_valence_band_of_its_spin_eV": 0.0}, "structure": {"cell": {"a": 7.249, "b": 12.278, "c": 6.157, "beta": 92.73}, "sites": [["Cs", "4e", 0, 0.3366, 0.25], ["Cr", "4a", 0, 0, 0], ["Cl", "4e", 0, 0.8464, 0.25], ["Cl", "8f", 0.2431, 0.0841, 0.218]], "relaxed_in": "r²SCAN+U+rVV10 (U = 1 eV on Cr)", "starting_structure": "a calculated one from the Materials Project"}, "ground_state": {"method": "r²SCAN+U+rVV10", "program": "dft", "energy_above_hull_meV_per_atom": 0, "magnetic_order": "antiferromagnetic"}, "notes_on_the_results": {"notes": ["Holes: 13.4 mₑ at 4° from a, 52 along b and 68 at 4° from the normal to the ab plane, with a harmonic mean of 27.6. Their density-of-states mass, with all bands and valleys, is 18.5 mₑ. At the edge's own wavevector, the next band of its spin lies 0.03 eV lower. Among the states within 0.1 eV of the edge, that vertical distance falls to zero.", "The gap of these bands, 1.62 eV, is well under HSE06's, 3.29, but HSE06 can overstate the gaps of such compounds, so either may be the nearer.", "The magnetic cell is twice as large as the crystal's primitive cell. That folds the bands, so the next band can be the same one, brought from another wavevector.", "The remaining notes are on the crystal's structure and ground state.", "The crystal's relaxation began in space group C2/m with 10 atoms in the primitive cell, and didn't keep that symmetry."], "on_the_method": {"known_error": "We have no test on magnets or on bands as narrow as its electrons' and holes', whose masses depend strongly on the functional and the U, and whose real carriers often hop as small polarons."}}, "run_times": {"this_property": ["r²SCAN+U+rVV10 single point with band energies, 6 runs (20 atoms, 72 k-points, spin-polarised): from 25 s (bands at 2 k-points) to 2.1 min (bands at 320 k-points) on 16 vCPUs (AMD EPYC), summing to 7.4 min.", "BoltzTraP2, band interpolation and Boltzmann transport (20 atoms, 8 bands, 469 irreducible k-points): 5 s on 4 vCPUs (Intel Xeon).", "Together these used 2.0 vCPU-hours."]}}